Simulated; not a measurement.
{"formula": "NaLaP2O7", "space_group": "Pnma", "property": "infrared spectrum", "method": {"name": "r²SCAN, from the harmonic vibrations at Γ and the Born charges", "program": "dft", "known_error": "In our tests of r²SCAN on 200 measured infrared and Raman lines of 41 crystals, half of the frequencies were within 1.6% and nine in ten within 7%, soft ones worst, but no intensity was compared with a measurement."}, "notes": ["By symmetry, the optical modes are 20Ag + 13B1g + 20B2g + 13B3g, seen in Raman spectra alone; 19B1u + 12B2u + 19B3u, seen in infrared spectra alone; and 13Au, seen in neither.", "Only a few kinds of bond are examined in naming a mode's motion, so it may also stretch others.", "The lines are at their harmonic, transverse frequencies, and a negative one is imaginary. Stability away from Γ wasn't calculated. Intensities are areas, averaged over directions and for a mole of the formula as it's written. A relative one has the largest as 100, and is null where symmetry forbids the line. Brackets give the direction of the field that is absorbed. Only the main shares of the kinetic energy are given.", "The remaining notes are on the crystal's structure and ground state.", "The gap in r²SCAN is typically 20 to 30% too narrow, by our tests."], "caution": "Some of these results are doubtful; see the notes after them.", "structure": {"cell": {"a": 8.654, "b": 5.324, "c": 12.733}, "sites": [["Na", "4c", 0.1203, 0.25, 0.0792], ["La", "4c", 0.1803, 0.25, 0.764], ["P", "4c", 0.0176, 0.25, 0.3194], ["P", "4c", 0.2681, 0.25, 0.4673], ["O", "4c", 0.0866, 0.25, 0.4362], ["O", "4c", 0.2697, 0.25, 0.5856], ["O", "4c", 0.3439, 0.25, 0.1746], ["O", "8d", 0.0735, 0.0094, 0.2659], ["O", "8d", 0.1583, 0.5148, 0.9216]], "relaxed_in": "r²SCAN", "starting_structure": "a calculated one from the Materials Project"}, "values": {"infrared_active_lines": 50, "strongest_line_cm-1": null, "as_calculated_for_the_unstable_structure": {"strongest_line_cm-1": 1079, "its_intensity_km_per_mol": 1720, "total_intensity_km_per_mol": 7699, "highest_polar_longitudinal_frequency_cm-1": 1232, "lines": [{"frequency_cm-1": -49, "symmetry": "B3g", "relative_intensity": null, "raman_active": true, "kinetic_energy": "O 60%, Na 23%"}, {"frequency_cm-1": -31, "symmetry": "Au", "relative_intensity": null, "raman_active": false, "kinetic_energy": "O 72%, La 15%", "motion": "turns P₂O₇ groups"}, {"frequency_cm-1": -24, "symmetry": "B1g", "relative_intensity": null, "raman_active": true, "kinetic_energy": "O 60%, Na 30%"}, {"frequency_cm-1": 5, "symmetry": "B2u (∥ b)", "relative_intensity": 4, "raman_active": false, "kinetic_energy": "O 68%, Na 26%"}, {"frequency_cm-1": 44, "symmetry": "Au", "relative_intensity": null, "raman_active": false, "kinetic_energy": "O 50%, La 23%, Na 18%"}, {"frequency_cm-1": 54, "symmetry": "Ag", "relative_intensity": null, "raman_active": true, "kinetic_energy": "La 55%, O 27%, P 16%"}, {"frequency_cm-1": 56, "symmetry": "B1g", "relative_intensity": null, "raman_active": true, "kinetic_energy": "La 61%, O 29%"}, {"frequency_cm-1": 71, "symmetry": "Ag", "relative_intensity": null, "raman_active": true, "kinetic_energy": "O 44%, La 39%"}, {"frequency_cm-1": 73, "symmetry": "B3g", "relative_intensity": null, "raman_active": true, "kinetic_energy": "O 71%, La 22%", "motion": "turns P₂O₇ groups"}, {"frequency_cm-1": 90, "symmetry": "Ag", "relative_intensity": null, "raman_active": true, "kinetic_energy": "La 37%, O 31%, P 20%"}, {"frequency_cm-1": 90, "symmetry": "B3g", "relative_intensity": null, "raman_active": true, "kinetic_energy": "O 62%, La 26%", "motion": "turns P₂O₇ groups"}, {"frequency_cm-1": 91, "symmetry": "B1g", "relative_intensity": null, "raman_active": true, "kinetic_energy": "O 80%, P 17%", "motion": "turns P₂O₇ groups"}, {"frequency_cm-1": 98, "symmetry": "B2g", "relative_intensity": null, "raman_active": true, "kinetic_energy": "O 52%, P 23%, La 22%"}, {"frequency_cm-1": 99, "symmetry": "Au", "relative_intensity": null, "raman_active": false, "kinetic_energy": "Na 48%, O 40%"}, {"frequency_cm-1": 100, "symmetry": "B2u (∥ b)", "relative_intensity": 2, "raman_active": false, "kinetic_energy": "O 62%, La 22%"}, {"frequency_cm-1": 104, "symmetry": "B1u (∥ c)", "relative_intensity": 0, "raman_active": false, "kinetic_energy": "O 55%, P 29%"}, {"frequency_cm-1": 115, "symmetry": "B3g", "relative_intensity": null, "raman_active": true, "kinetic_energy": "O 44%, Na 33%, La 21%"}, {"frequency_cm-1": 119, "symmetry": "B3u (∥ a)", "relative_intensity": 4, "raman_active": false, "kinetic_energy": "La 51%, O 23%"}, {"frequency_cm-1": 119, "symmetry": "B2u (∥ b)", "relative_intensity": 8, "raman_active": false, "kinetic_energy": "O 54%, Na 36%"}, {"frequency_cm-1": 124, "symmetry": "B2g", "relative_intensity": null, "raman_active": true, "kinetic_energy": "O 36%, La 35%, P 18%"}, {"frequency_cm-1": 127, "symmetry": "B3u (∥ a)", "relative_intensity": 2, "raman_active": false, "kinetic_energy": "La 38%, O 29%, Na 18%"}, {"frequency_cm-1": 129, "symmetry": "B1u (∥ c)", "relative_intensity": 1, "raman_active": false, "kinetic_energy": "O 36%, La 35%, Na 15%"}, {"frequency_cm-1": 131, "symmetry": "B1g", "relative_intensity": null, "raman_active": true, "kinetic_energy": "O 56%, Na 41%"}, {"frequency_cm-1": 139, "symmetry": "B2g", "relative_intensity": null, "raman_active": true, "kinetic_energy": "Na 67%, O 20%"}, {"frequency_cm-1": 141, "symmetry": "Au", "relative_intensity": null, "raman_active": false, "kinetic_energy": "La 50%, O 37%"}, {"frequency_cm-1": 143, "symmetry": "Au", "relative_intensity": null, "raman_active": false, "kinetic_energy": "O 89%", "motion": "bends P₂O₇ groups"}, {"frequency_cm-1": 146, "symmetry": "Ag", "relative_intensity": null, "raman_active": true, "kinetic_energy": "Na 46%, La 28%, O 15%"}, {"frequency_cm-1": 151, "symmetry": "B3u (∥ a)", "relative_intensity": 1, "raman_active": false, "kinetic_energy": "O 34%, La 26%, Na 23%"}, {"frequency_cm-1": 152, "symmetry": "Ag", "relative_intensity": null, "raman_active": true, "kinetic_energy": "Na 51%, O 28%"}, {"frequency_cm-1": 153, "symmetry": "B2u (∥ b)", "relative_intensity": 15, "raman_active": false, "kinetic_energy": "O 67%, La 26%"}, {"frequency_cm-1": 157, "symmetry": "B3g", "relative_intensity": null, "raman_active": true, "kinetic_energy": "O 44%, Na 31%"}, {"frequency_cm-1": 158, "symmetry": "B1u (∥ c)", "relative_intensity": 0, "raman_active": false, "kinetic_energy": "Na 62%, La 18%"}, {"frequency_cm-1": 163, "symmetry": "B1g", "relative_intensity": null, "raman_active": true, "kinetic_energy": "O 76%"}, {"frequency_cm-1": 164, "symmetry": "B3g", "relative_intensity": null, "raman_active": true, "kinetic_energy": "O 78%, P 18%"}, {"frequency_cm-1": 166, "symmetry": "B2g", "relative_intensity": null, "raman_active": true, "kinetic_energy": "La 71%, O 18%"}, {"frequency_cm-1": 167, "symmetry": "Au", "relative_intensity": null, "raman_active": false, "kinetic_energy": "O 87%"}, {"frequency_cm-1": 172, "symmetry": "B2g", "relative_intensity": null, "raman_active": true, "kinetic_energy": "Na 64%, O 16%"}, {"frequency_cm-1": 174, "symmetry": "B1u (∥ c)", "relative_intensity": 3, "raman_active": false, "kinetic_energy": "Na 56%, La 30%"}, {"frequency_cm-1": 175, "symmetry": "B1g", "relative_intensity": null, "raman_active": true, "kinetic_energy": "O 53%, La 28%"}, {"frequency_cm-1": 176, "symmetry": "B3u (∥ a)", "relative_intensity": 1, "raman_active": false, "kinetic_energy": "Na 57%, La 30%"}, {"frequency_cm-1": 179, "symmetry": "Au", "relative_intensity": null, "raman_active": false, "kinetic_energy": "O 76%", "motion": "turns P₂O₇ groups"}, {"frequency_cm-1": 180, "symmetry": "B2u (∥ b)", "relative_intensity": 0, "raman_active": false, "kinetic_energy": "O 83%", "motion": "bends P₂O₇ groups"}, {"frequency_cm-1": 191, "symmetry": "B1u (∥ c)", "relative_intensity": 1, "raman_active": false, "kinetic_energy": "La 33%, O 31%, Na 31%"}, {"frequency_cm-1": 191, "symmetry": "B3u (∥ a)", "relative_intensity": 2, "raman_active": false, "kinetic_energy": "Na 45%, O 37%"}, {"frequency_cm-1": 194, "symmetry": "Ag", "relative_intensity": null, "raman_active": true, "kinetic_energy": "Na 55%, O 32%"}, {"frequency_cm-1": 209, "symmetry": "B2g", "relative_intensity": null, "raman_active": true, "kinetic_energy": "La 47%, O 30%"}, {"frequency_cm-1": 215, "symmetry": "B3g", "relative_intensity": null, "raman_active": true, "kinetic_energy": "O 91%", "motion": "bends P₂O₇ groups"}, {"frequency_cm-1": 222, "symmetry": "Ag", "relative_intensity": null, "raman_active": true, "kinetic_energy": "O 54%, La 18%, P 16%", "motion": "stretches La–O"}, {"frequency_cm-1": 223, "symmetry": "B3u (∥ a)", "relative_intensity": 8, "raman_active": false, "kinetic_energy": "O 55%, Na 24%, P 19%"}, {"frequency_cm-1": 223, "symmetry": "B2g", "relative_intensity": null, "raman_active": true, "kinetic_energy": "O 52%, Na 34%"}, {"frequency_cm-1": 224, "symmetry": "B1u (∥ c)", "relative_intensity": 21, "raman_active": false, "kinetic_energy": "O 63%, La 27%", "motion": "stretches La–O"}, {"frequency_cm-1": 228, "symmetry": "B2u (∥ b)", "relative_intensity": 2, "raman_active": false, "kinetic_energy": "O 85%"}, {"frequency_cm-1": 229, "symmetry": "B1g", "relative_intensity": null, "raman_active": true, "kinetic_energy": "O 97%", "motion": "bends P₂O₇ groups"}, {"frequency_cm-1": 242, "symmetry": "B1u (∥ c)", "relative_intensity": 0, "raman_active": false, "kinetic_energy": "O 65%, Na 19%"}, {"frequency_cm-1": 247, "symmetry": "Ag", "relative_intensity": null, "raman_active": true, "kinetic_energy": "O 69%, Na 16%", "motion": "bends P₂O₇ groups"}, {"frequency_cm-1": 266, "symmetry": "B3u (∥ a)", "relative_intensity": 4, "raman_active": false, "kinetic_energy": "O 80%", "motion": "bends P₂O₇ groups"}, {"frequency_cm-1": 271, "symmetry": "B2g", "relative_intensity": null, "raman_active": true, "kinetic_energy": "O 79%", "motion": "bends P₂O₇ groups"}, {"frequency_cm-1": 298, "symmetry": "Ag", "relative_intensity": null, "raman_active": true, "kinetic_energy": "O 91%", "motion": "bends P₂O₇ groups"}, {"frequency_cm-1": 300, "symmetry": "B3u (∥ a)", "relative_intensity": 0, "raman_active": false, "kinetic_energy": "O 91%", "motion": "bends P₂O₇ groups"}, {"frequency_cm-1": 309, "symmetry": "B2g", "relative_intensity": null, "raman_active": true, "kinetic_energy": "O 87%", "motion": "bends P₂O₇ groups"}, {"frequency_cm-1": 309, "symmetry": "Au", "relative_intensity": null, "raman_active": false, "kinetic_energy": "O 89%", "motion": "bends P₂O₇ groups"}, {"frequency_cm-1": 310, "symmetry": "B2u (∥ b)", "relative_intensity": 0, "raman_active": false, "kinetic_energy": "O 89%", "motion": "bends P₂O₇ groups"}, {"frequency_cm-1": 315, "symmetry": "B1g", "relative_intensity": null, "raman_active": true, "kinetic_energy": "O 91%", "motion": "bends P₂O₇ groups"}, {"frequency_cm-1": 317, "symmetry": "B3u (∥ a)", "relative_intensity": 2, "raman_active": false, "kinetic_energy": "O 82%, P 17%", "motion": "bends P₂O₇ groups"}, {"frequency_cm-1": 319, "symmetry": "B3g", "relative_intensity": null, "raman_active": true, "kinetic_energy": "O 90%", "motion": "bends P₂O₇ groups"}, {"frequency_cm-1": 326, "symmetry": "B1u (∥ c)", "relative_intensity": 0, "raman_active": false, "kinetic_energy": "O 86%", "motion": "bends P₂O₇ groups"}, {"frequency_cm-1": 327, "symmetry": "Ag", "relative_intensity": null, "raman_active": true, "kinetic_energy": "O 85%", "motion": "bends P₂O₇ groups"}, {"frequency_cm-1": 350, "symmetry": "B1u (∥ c)", "relative_intensity": 0, "raman_active": false, "kinetic_energy": "O 74%, P 25%", "motion": "bends P₂O₇ groups"}, {"frequency_cm-1": 360, "symmetry": "B2g", "relative_intensity": null, "raman_active": true, "kinetic_energy": "O 75%, P 25%", "motion": "bends P₂O₇ groups"}, {"frequency_cm-1": 442, "symmetry": "B2u (∥ b)", "relative_intensity": 0, "raman_active": false, "kinetic_energy": "O 98%", "motion": "bends P₂O₇ groups"}, {"frequency_cm-1": 445, "symmetry": "Au", "relative_intensity": null, "raman_active": false, "kinetic_energy": "O 99%", "motion": "bends P₂O₇ groups"}, {"frequency_cm-1": 453, "symmetry": "B1g", "relative_intensity": null, "raman_active": true, "kinetic_energy": "O 99%", "motion": "bends P₂O₇ groups"}, {"frequency_cm-1": 453, "symmetry": "B3g", "relative_intensity": null, "raman_active": true, "kinetic_energy": "O 99%", "motion": "bends P₂O₇ groups"}, {"frequency_cm-1": 461, "symmetry": "B1u (∥ c)", "relative_intensity": 2, "raman_active": false, "kinetic_energy": "O 92%", "motion": "bends P₂O₇ groups"}, {"frequency_cm-1": 467, "symmetry": "B2g", "relative_intensity": null, "raman_active": true, "kinetic_energy": "O 94%", "motion": "bends P₂O₇ groups"}, {"frequency_cm-1": 476, "symmetry": "B3u (∥ a)", "relative_intensity": 4, "raman_active": false, "kinetic_energy": "O 91%", "motion": "bends P₂O₇ groups"}, {"frequency_cm-1": 478, "symmetry": "Ag", "relative_intensity": null, "raman_active": true, "kinetic_energy": "O 91%", "motion": "bends P₂O₇ groups"}, {"frequency_cm-1": 515, "symmetry": "Ag", "relative_intensity": null, "raman_active": true, "kinetic_energy": "O 68%, P 32%", "motion": "bends P₂O₇ groups"}, {"frequency_cm-1": 516, "symmetry": "B2g", "relative_intensity": null, "raman_active": true, "kinetic_energy": "O 73%, P 27%", "motion": "bends P₂O₇ groups"}, {"frequency_cm-1": 518, "symmetry": "B3u (∥ a)", "relative_intensity": 1, "raman_active": false, "kinetic_energy": "O 65%, P 35%", "motion": "bends P₂O₇ groups"}, {"frequency_cm-1": 525, "symmetry": "B3g", "relative_intensity": null, "raman_active": true, "kinetic_energy": "O 73%, P 26%", "motion": "bends P₂O₇ groups"}, {"frequency_cm-1": 526, "symmetry": "B1g", "relative_intensity": null, "raman_active": true, "kinetic_energy": "O 73%, P 27%", "motion": "bends P₂O₇ groups"}, {"frequency_cm-1": 526, "symmetry": "B1u (∥ c)", "relative_intensity": 0, "raman_active": false, "kinetic_energy": "O 77%, P 22%", "motion": "bends P₂O₇ groups"}, {"frequency_cm-1": 532, "symmetry": "B2u (∥ b)", "relative_intensity": 0, "raman_active": false, "kinetic_energy": "O 75%, P 25%", "motion": "bends P₂O₇ groups"}, {"frequency_cm-1": 534, "symmetry": "Au", "relative_intensity": null, "raman_active": false, "kinetic_energy": "O 75%, P 25%", "motion": "bends P₂O₇ groups"}, {"frequency_cm-1": 542, "symmetry": "B1u (∥ c)", "relative_intensity": 13, "raman_active": false, "kinetic_energy": "O 59%, P 40%", "motion": "bends P₂O₇ groups"}, {"frequency_cm-1": 547, "symmetry": "Ag", "relative_intensity": null, "raman_active": true, "kinetic_energy": "O 65%, P 34%", "motion": "bends P₂O₇ groups"}, {"frequency_cm-1": 548, "symmetry": "B3u (∥ a)", "relative_intensity": 19, "raman_active": false, "kinetic_energy": "O 70%, P 28%", "motion": "bends P₂O₇ groups"}, {"frequency_cm-1": 558, "symmetry": "Au", "relative_intensity": null, "raman_active": false, "kinetic_energy": "O 74%, P 26%", "motion": "bends P₂O₇ groups"}, {"frequency_cm-1": 561, "symmetry": "B2u (∥ b)", "relative_intensity": 7, "raman_active": false, "kinetic_energy": "O 73%, P 26%", "motion": "bends P₂O₇ groups"}, {"frequency_cm-1": 567, "symmetry": "B3g", "relative_intensity": null, "raman_active": true, "kinetic_energy": "O 75%, P 24%", "motion": "bends P₂O₇ groups"}, {"frequency_cm-1": 570, "symmetry": "B1g", "relative_intensity": null, "raman_active": true, "kinetic_energy": "O 75%, P 24%", "motion": "bends P₂O₇ groups"}, {"frequency_cm-1": 581, "symmetry": "B2g", "relative_intensity": null, "raman_active": true, "kinetic_energy": "O 67%, P 30%", "motion": "bends P₂O₇ groups"}, {"frequency_cm-1": 607, "symmetry": "B3u (∥ a)", "relative_intensity": 2, "raman_active": false, "kinetic_energy": "O 77%, P 23%", "motion": "bends P₂O₇ groups"}, {"frequency_cm-1": 609, "symmetry": "Ag", "relative_intensity": null, "raman_active": true, "kinetic_energy": "O 77%, P 22%", "motion": "bends P₂O₇ groups"}, {"frequency_cm-1": 621, "symmetry": "B2g", "relative_intensity": null, "raman_active": true, "kinetic_energy": "O 83%, P 17%", "motion": "bends P₂O₇ groups"}, {"frequency_cm-1": 625, "symmetry": "B1u (∥ c)", "relative_intensity": 0, "raman_active": false, "kinetic_energy": "O 84%, P 16%", "motion": "bends P₂O₇ groups"}, {"frequency_cm-1": 743, "symmetry": "B1u (∥ c)", "relative_intensity": 2, "raman_active": false, "kinetic_energy": "P 51%, O 49%", "motion": "stretches P–O symmetrically"}, {"frequency_cm-1": 747, "symmetry": "B3u (∥ a)", "relative_intensity": 4, "raman_active": false, "kinetic_energy": "O 50%, P 49%", "motion": "stretches P–O symmetrically"}, {"frequency_cm-1": 767, "symmetry": "B2g", "relative_intensity": null, "raman_active": true, "kinetic_energy": "O 55%, P 45%", "motion": "stretches P–O symmetrically"}, {"frequency_cm-1": 771, "symmetry": "Ag", "relative_intensity": null, "raman_active": true, "kinetic_energy": "O 54%, P 45%", "motion": "stretches P–O symmetrically"}, {"frequency_cm-1": 925, "symmetry": "Ag", "relative_intensity": null, "raman_active": true, "kinetic_energy": "O 77%, P 23%", "motion": "stretches P–O antisymmetrically"}, {"frequency_cm-1": 938, "symmetry": "B1u (∥ c)", "relative_intensity": 38, "raman_active": false, "kinetic_energy": "O 75%, P 25%", "motion": "stretches P–O antisymmetrically"}, {"frequency_cm-1": 943, "symmetry": "B2g", "relative_intensity": null, "raman_active": true, "kinetic_energy": "O 74%, P 25%", "motion": "stretches P–O antisymmetrically"}, {"frequency_cm-1": 944, "symmetry": "B3u (∥ a)", "relative_intensity": 27, "raman_active": false, "kinetic_energy": "O 77%, P 23%", "motion": "stretches P–O antisymmetrically"}, {"frequency_cm-1": 998, "symmetry": "B2g", "relative_intensity": null, "raman_active": true, "kinetic_energy": "O 96%", "motion": "stretches P–O"}, {"frequency_cm-1": 998, "symmetry": "Ag", "relative_intensity": null, "raman_active": true, "kinetic_energy": "O 97%", "motion": "stretches P–O"}, {"frequency_cm-1": 1000, "symmetry": "B1u (∥ c)", "relative_intensity": 0, "raman_active": false, "kinetic_energy": "O 98%", "motion": "stretches P–O"}, {"frequency_cm-1": 1001, "symmetry": "B3u (∥ a)", "relative_intensity": 3, "raman_active": false, "kinetic_energy": "O 96%", "motion": "stretches P–O"}, {"frequency_cm-1": 1050, "symmetry": "B3u (∥ a)", "relative_intensity": 5, "raman_active": false, "kinetic_energy": "O 82%, P 18%", "motion": "stretches P–O symmetrically"}, {"frequency_cm-1": 1052, "symmetry": "B1u (∥ c)", "relative_intensity": 11, "raman_active": false, "kinetic_energy": "O 82%, P 18%", "motion": "stretches P–O symmetrically"}, {"frequency_cm-1": 1056, "symmetry": "B2u (∥ b)", "relative_intensity": 18, "raman_active": false, "kinetic_energy": "O 56%, P 44%", "motion": "stretches P–O antisymmetrically"}, {"frequency_cm-1": 1056, "symmetry": "B1g", "relative_intensity": null, "raman_active": true, "kinetic_energy": "O 56%, P 44%", "motion": "stretches P–O antisymmetrically"}, {"frequency_cm-1": 1064, "symmetry": "Au", "relative_intensity": null, "raman_active": false, "kinetic_energy": "O 56%, P 44%", "motion": "stretches P–O antisymmetrically"}, {"frequency_cm-1": 1064, "symmetry": "B3g", "relative_intensity": null, "raman_active": true, "kinetic_energy": "O 56%, P 44%", "motion": "stretches P–O antisymmetrically"}, {"frequency_cm-1": 1071, "symmetry": "Ag", "relative_intensity": null, "raman_active": true, "kinetic_energy": "O 76%, P 23%", "motion": "stretches P–O symmetrically"}, {"frequency_cm-1": 1072, "symmetry": "B2g", "relative_intensity": null, "raman_active": true, "kinetic_energy": "O 77%, P 22%", "motion": "stretches P–O symmetrically"}, {"frequency_cm-1": 1076, "symmetry": "Au", "relative_intensity": null, "raman_active": false, "kinetic_energy": "O 57%, P 43%", "motion": "stretches P–O antisymmetrically"}, {"frequency_cm-1": 1079, "symmetry": "B2u (∥ b)", "relative_intensity": 100, "raman_active": false, "kinetic_energy": "O 56%, P 44%", "motion": "stretches P–O antisymmetrically"}, {"frequency_cm-1": 1082, "symmetry": "B3g", "relative_intensity": null, "raman_active": true, "kinetic_energy": "O 56%, P 44%", "motion": "stretches P–O antisymmetrically"}, {"frequency_cm-1": 1086, "symmetry": "B1g", "relative_intensity": null, "raman_active": true, "kinetic_energy": "O 55%, P 45%", "motion": "stretches P–O antisymmetrically"}, {"frequency_cm-1": 1132, "symmetry": "Ag", "relative_intensity": null, "raman_active": true, "kinetic_energy": "O 59%, P 41%", "motion": "stretches P–O antisymmetrically"}, {"frequency_cm-1": 1140, "symmetry": "B1u (∥ c)", "relative_intensity": 69, "raman_active": false, "kinetic_energy": "O 57%, P 43%", "motion": "stretches P–O antisymmetrically"}, {"frequency_cm-1": 1142, "symmetry": "B2g", "relative_intensity": null, "raman_active": true, "kinetic_energy": "O 61%, P 39%", "motion": "stretches P–O antisymmetrically"}, {"frequency_cm-1": 1151, "symmetry": "B3u (∥ a)", "relative_intensity": 35, "raman_active": false, "kinetic_energy": "O 60%, P 40%", "motion": "stretches P–O antisymmetrically"}, {"frequency_cm-1": 1153, "symmetry": "Ag", "relative_intensity": null, "raman_active": true, "kinetic_energy": "O 59%, P 41%", "motion": "stretches P–O antisymmetrically"}, {"frequency_cm-1": 1188, "symmetry": "B1u (∥ c)", "relative_intensity": 1, "raman_active": false, "kinetic_energy": "O 58%, P 42%", "motion": "stretches P–O antisymmetrically"}, {"frequency_cm-1": 1202, "symmetry": "B2g", "relative_intensity": null, "raman_active": true, "kinetic_energy": "O 57%, P 43%", "motion": "stretches P–O antisymmetrically"}, {"frequency_cm-1": 1228, "symmetry": "B3u (∥ a)", "relative_intensity": 2, "raman_active": false, "kinetic_energy": "O 58%, P 42%", "motion": "stretches P–O antisymmetrically"}]}}, "ground_state": {"method": "r²SCAN", "program": "dft", "energy_above_hull_meV_per_atom": 0, "magnetic_order": "none"}, "notes_on_the_results": {"notes": ["No line or strength counts as a value, since the structure is unstable.", "The Born charges, as means over directions and each element's atoms, are 1.14 for Na, 4.24 for La, 3.50 for P and −1.77 for O. A line's dipole needn't follow from the mean Born charges, since their principal values run from 2.78 to 4.17 for P and from −3.49 to −0.95 for O.", "An imaginary frequency means that in r²SCAN the crystal would distort along that vibration. Moving the atoms along the vibration at 49i cm⁻¹ would lower the space group to P2_1/c.", "The polar mode at 5 cm⁻¹ is so soft that a small error in the forces would move it far."]}, "run_times": {"this_property": ["r²SCAN DFPT Γ-point phonons, permittivity and Born charges with their ground state (44 atoms, 24 k-points): 33 min on 16 vCPUs (Intel Xeon)."]}}